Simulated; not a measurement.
{"material": "amorphous SiO₂/largely crystalline HfO₂ with an oxide layer of 75% Sr and 25% Pr", "family": "dipole layers between amorphous silica and largely crystalline hafnia", "design": {"dopant": "Sr", "codopant": "Pr", "share": 25}, "added_cations_1e14_per_cm2": {"Pr": 1.81, "Sr": 5.44}, "method": "Learned potentials made this structure. NEP89 quenched the two films, and PET-MAD relaxed them, and then, with every mass set to 25 u, melted the middle of the stack at 5000 K, held it at 3200 K for 4.5 ps, cooled it to 1400 K in 9 ps and then to 100 K, and relaxed it. r²SCAN in our DFT code at 500 eV (PAW, Γ point, dipole correction) then relaxed it for up to 12 steps, towards 0.12 eV/Å. Atoms tagged 0 stayed where the potentials put them, and those tagged 2 moved as one body. The undoped stacks' and crystalline oxides' values were calculated beforehand in our DFT code, with the same PAW files. A threshold shift is the vacuum step of a blank, which is the same stack with a layer of HfO₂, less this stack's. The learned potential is poor for open 4f shells, so it melted La in place of Pr, and only the DFT relaxation tells the two apart. There Pr is trivalent, with its 4f electrons held in the core, so their levels are left out of the gap.", "check_against_measurements": "This method missed its check: for six elements, differences between mean shifts were 0.32 V off, where 0.25 was allowed and predicting no change gives 0.44. That supports a large change's direction, and not its size. The other quantities are unchecked. No measured shift was compared for Pr. Measured with Sr alone, in other stacks: the most negative of five caps of unknown dose (Kirsch et al., Applied Physics Letters, 2008), whose shifts were 0.25 to 0.6 V in size (Sivasubramani et al., VLSI Symposium 2007).", "limits": "There is no silicon channel, gate metal or fixed charge, and the layer was put at the interface by hand. The potentials have no explicit long-range electrostatics. PET-MAD's energies favour large dipoles more than r²SCAN's do, so it probably exaggerates differences between layers. The slab's free faces can set its gap. The melt's height is fixed by an assumed volume for each oxide, which the added thickness mostly repeats.", "note": "This is one small glass. Its step scatters from glass to glass by 0.6 to 1.2 V, depending on the layer, so only the mean of many is a prediction. A state's shares are as our DFT code divides it among the atoms, and another division would give other shares.", "caution": "Some of these results are doubtful; see the notes after them.", "zero_of_the_shifts": "The blank only adds HfO₂ to HfO₂, which should shift nothing, yet its vacuum step lies 0.26 ± 0.05 V from that of the stack with no layer, for an unknown cause. So the zero of these shifts is unsure by about that much, and those from the blank were mostly more negative than the measured ones.", "threshold_shift_of_all_cells_V": {"mean": -0.888, "standard_error": 0.077, "cells": 127, "mean_from_the_stack_with_no_layer": -0.621}, "r2SCAN": {"vacuum_step_hafnia_less_silica_eV": 0.82, "slab_gap_eV": 3.255, "highest_filled_state_shares": {"Si": 0.0, "O": 0.95, "Hf": 0.05, "Pr": 0.0, "Sr": 0.0}, "lowest_empty_state_shares": {"Si": 0.23, "O": 0.66, "Hf": 0.01, "Pr": 0.0, "Sr": 0.1}, "threshold_shift_V": -2.447, "largest_force_left_eV_per_angstrom": 0.092, "dopants": {"Pr": {"effective_coordination_number": 6.88, "oxygen_bond_angstrom": 2.508, "share_of_its_oxygens_on_Si": 0.08, "share_of_its_oxygens_on_Hf": 1.0}, "Sr": {"effective_coordination_number": 5.27, "oxygen_bond_angstrom": 2.536, "share_of_its_oxygens_on_Si": 0.27, "share_of_its_oxygens_on_Hf": 0.85}}, "Si_O_Si_bridges": 43, "oxygens_on_one_Si": 10, "O_O_bonds": 0}, "structure_from_the_learned_potentials": {"cell_angstrom": [10.5, 10.5, 29.0], "elements": "Si Si O O Si O O Si O Si Si Si O O O O Si Si O O O O Si O O O O O Si O Si O O O O O Si O Si O Si O O O O O O O O O Si O Si Si Si Si O Si O O O O O Si Si O O O O O O Si O O O O O O Hf O O O O O Hf O O Hf O Hf O O Hf O O O Hf Hf O Hf Hf O O Hf O O O O Hf Hf O Hf Hf Hf O O O O Hf O O O O O O O Hf O Hf Hf O O Hf O O O O Hf Hf Hf O Hf O O Pr O O Sr O Sr Sr O Pr O O O Sr O O Sr Sr", "tags": "10011110111001011101001010100101101010011100011111101000111000010011101011221221211222222111112112122221121222212121111222111111212221212121112211111111111111111", "positions_angstrom": [[7.495, 6.468, 15.654], [10.06, 7.42, 6.14], [2.42, 7.739, 7.278], [3.45, 7.966, 9.628], [1.488, 1.848, 14.314], [0.653, 3.619, 9.248], [6.338, 2.94, 9.978], [6.4, 3.985, 6.686], [7.203, 0.322, 10.933], [2.694, 1.943, 11.454], [9.604, 0.919, 12.765], [7.18, 6.887, 5.834], [9.618, 8.591, 7.192], [7.208, 2.228, 14.664], [2.889, 2.609, 8.202], [0.538, 9.488, 9.515], [1.123, 4.438, 10.603], [7.724, 3.38, 9.255], [6.654, 5.325, 5.744], [10.473, 4.572, 11.732], [2.307, 5.9, 5.483], [6.117, 7.909, 5.103], [5.066, 3.391, 10.845], [0.992, 3.598, 6.676], [1.75, 5.916, 10.37], [8.722, 7.001, 5.274], [9.075, 8.675, 11.221], [6.251, 1.048, 8.25], [8.091, 9.01, 7.556], [5.435, 4.29, 12.109], [3.432, 8.661, 8.129], [2.158, 0.905, 10.351], [2.286, 1.521, 12.936], [0.709, 1.144, 8.124], [4.294, 4.399, 9.779], [4.889, 4.062, 7.256], [9.006, 3.896, 11.854], [2.571, 5.163, 7.957], [4.986, 8.916, 5.728], [1.338, 8.189, 11.524], [1.56, 0.145, 9.059], [2.314, 1.125, 15.492], [0.806, 8.001, 5.236], [0.138, 6.085, 6.901], [6.625, 2.439, 6.105], [9.186, 2.266, 11.98], [0.144, 0.063, 11.866], [8.422, 4.319, 10.351], [10.42, 1.259, 14.121], [8.438, 1.915, 9.092], [2.536, 7.243, 10.912], [2.778, 10.134, 8.121], [0.12, 9.166, 11.055], [1.266, 2.675, 8.011], [3.678, 4.028, 8.322], [6.469, 0.862, 6.625], [3.717, 6.985, 11.947], [7.739, 9.5, 11.818], [7.441, 7.8, 14.801], [7.447, 4.266, 7.886], [7.717, 10.283, 6.569], [4.834, 8.659, 7.334], [3.55, 8.438, 5.041], [7.407, 0.65, 9.364], [1.484, 5.181, 6.731], [7.299, 7.582, 7.319], [2.239, 3.47, 11.248], [7.915, 9.627, 9.001], [8.382, 10.358, 13.114], [5.354, 0.035, 5.7], [6.549, 8.467, 12.005], [2.321, 7.546, 5.664], [4.362, 9.231, 15.775], [0.232, 4.153, 17.171], [3.669, 4.337, 23.908], [6.114, 7.831, 23.955], [2.737, 0.829, 20.405], [6.434, 6.079, 22.143], [7.55, 0.831, 22.423], [1.096, 6.21, 18.683], [3.713, 6.076, 21.947], [3.157, 8.025, 18.093], [4.397, 6.546, 16.083], [8.967, 9.579, 21.946], [7.551, 4.33, 22.429], [8.921, 7.831, 23.904], [3.668, 0.832, 23.898], [2.302, 7.828, 22.425], [6.109, 0.826, 23.948], [6.285, 3.75, 13.929], [10.49, 1.246, 16.814], [9.133, 2.544, 18.923], [3.105, 9.47, 19.719], [1.219, 2.49, 18.941], [8.915, 0.833, 23.9], [5.007, 9.408, 19.152], [5.03, 8.128, 17.268], [10.215, 6.079, 23.532], [2.337, 7.748, 20.406], [2.302, 4.33, 22.429], [4.967, 9.577, 23.527], [6.432, 2.581, 22.141], [1.187, 9.58, 22.145], [1.859, 2.808, 16.902], [7.202, 0.874, 20.284], [6.113, 4.326, 23.959], [4.308, 2.033, 11.271], [8.961, 2.584, 21.947], [4.964, 6.078, 23.535], [2.299, 0.831, 22.427], [3.712, 2.587, 21.948], [2.992, 6.121, 19.262], [7.554, 7.829, 22.428], [7.012, 2.625, 19.228], [1.183, 6.078, 22.138], [7.118, 1.668, 17.502], [7.429, 7.837, 20.093], [1.269, 9.885, 18.829], [3.272, 2.601, 19.647], [8.919, 4.337, 23.905], [3.715, 9.577, 21.942], [1.182, 2.58, 22.138], [6.828, 4.328, 17.731], [6.886, 6.848, 17.147], [5.127, 3.079, 19.451], [2.397, 4.41, 20.308], [4.972, 4.82, 16.808], [0.006, 7.978, 16.334], [10.214, 9.578, 23.534], [7.092, 5.974, 19.087], [0.864, 7.827, 23.955], [0.858, 0.831, 23.956], [4.964, 2.579, 23.534], [5.017, 6.178, 18.789], [0.862, 4.327, 23.955], [7.641, 4.408, 20.259], [3.671, 7.83, 23.897], [7.072, 9.678, 19.235], [10.213, 2.58, 23.532], [10.344, 6.171, 17.064], [4.79, 3.442, 15.358], [10.382, 0.889, 18.687], [6.438, 9.578, 22.135], [8.961, 6.081, 21.946], [10.327, 4.248, 19.81], [6.419, 5.387, 15.033], [8.834, 5.573, 15.817], [5.715, 6.708, 10.619], [9.084, 6.148, 18.618], [1.93, 9.414, 16.437], [5.032, 7.734, 13.947], [8.053, 4.403, 13.007], [8.72, 3.001, 16.34], [9.029, 9.868, 18.669], [3.137, 4.404, 17.689], [1.336, 3.321, 14.919], [10.221, 8.111, 19.921], [3.36, 1.707, 17.801], [6.661, 9.455, 17.292], [5.152, 1.064, 16.196], [8.648, 9.578, 15.933]]}, "structure_after_r2SCAN": {"cell_angstrom": [10.5, 10.5, 29.0], "elements": "Si Si O O Si O O Si O Si Si Si O O O O Si Si O O O O Si O O O O O Si O Si O O O O O Si O Si O Si O O O O O O O O O Si O Si Si Si Si O Si O O O O O Si Si O O O O O O Si O O O O O O Hf O O O O O Hf O O Hf O Hf O O Hf O O O Hf Hf O Hf Hf O O Hf O O O O Hf Hf O Hf Hf Hf O O O O Hf O O O O O O O Hf O Hf Hf O O Hf O O O O Hf Hf Hf O Hf O O Pr O O Sr O Sr Sr O Pr O O O Sr O O Sr Sr", "tags": "10011110111001011101001010100101101010011100011111101000111000010011101011221221211222222111112112122221121222212121111222111111212221212121112211111111111111111", "positions_angstrom": [[7.57, 6.868, 15.646], [10.06, 7.42, 6.14], [2.42, 7.739, 7.278], [3.436, 8.013, 9.627], [1.567, 2.038, 14.365], [0.699, 3.652, 9.255], [6.382, 2.957, 10.023], [6.4, 3.985, 6.686], [7.262, 0.385, 10.934], [2.71, 1.944, 11.487], [9.695, 1.054, 12.803], [7.18, 6.887, 5.834], [9.618, 8.591, 7.192], [7.335, 2.638, 14.801], [2.889, 2.609, 8.202], [0.548, 9.517, 9.545], [1.177, 4.484, 10.615], [7.745, 3.392, 9.257], [6.654, 5.325, 5.744], [10.499, 4.716, 11.692], [2.307, 5.9, 5.483], [6.117, 7.909, 5.103], [5.078, 3.374, 10.87], [0.992, 3.598, 6.676], [1.882, 5.934, 10.419], [8.722, 7.001, 5.274], [9.128, 8.754, 11.302], [6.251, 1.048, 8.25], [8.091, 9.01, 7.556], [5.406, 4.276, 12.145], [3.432, 8.661, 8.129], [2.186, 0.913, 10.361], [2.349, 1.561, 12.992], [0.709, 1.144, 8.124], [4.304, 4.356, 9.782], [4.889, 4.062, 7.256], [9.036, 4.038, 11.834], [2.571, 5.163, 7.957], [4.986, 8.916, 5.728], [1.39, 8.241, 11.549], [1.576, 0.16, 9.072], [2.425, 1.449, 15.584], [0.806, 8.001, 5.236], [0.138, 6.085, 6.901], [6.625, 2.439, 6.105], [9.258, 2.423, 12.06], [0.178, 0.167, 11.862], [8.48, 4.354, 10.293], [10.537, 1.341, 14.156], [8.451, 1.928, 9.056], [2.618, 7.303, 10.945], [2.778, 10.134, 8.121], [0.174, 9.231, 11.106], [1.266, 2.675, 8.011], [3.678, 4.028, 8.322], [6.469, 0.862, 6.625], [3.813, 7.109, 11.981], [7.81, 9.61, 11.884], [7.526, 8.224, 14.831], [7.447, 4.266, 7.886], [7.717, 10.283, 6.569], [4.834, 8.659, 7.334], [3.55, 8.438, 5.041], [7.429, 0.665, 9.358], [1.484, 5.181, 6.731], [7.299, 7.582, 7.319], [2.228, 3.46, 11.278], [7.926, 9.637, 8.999], [8.441, 10.533, 13.134], [5.354, 0.035, 5.7], [6.614, 8.592, 12.083], [2.321, 7.546, 5.664], [4.483, 9.667, 15.822], [0.391, 4.633, 17.111], [3.821, 4.849, 23.966], [6.266, 8.343, 24.014], [2.848, 1.343, 20.449], [6.586, 6.592, 22.202], [7.703, 1.344, 22.482], [1.187, 6.703, 18.717], [3.865, 6.588, 22.006], [3.309, 8.483, 18.163], [4.497, 6.988, 16.11], [9.12, 10.091, 22.005], [7.703, 4.843, 22.488], [9.074, 8.344, 23.963], [3.82, 1.344, 23.957], [2.454, 8.341, 22.484], [6.261, 1.339, 24.007], [6.329, 4.053, 14.019], [10.526, 1.741, 16.836], [9.233, 3.053, 18.954], [3.243, 9.992, 19.767], [1.337, 3.014, 18.925], [9.067, 1.346, 23.958], [5.12, 10.014, 19.103], [5.171, 8.574, 17.303], [10.368, 6.591, 23.591], [2.464, 8.264, 20.453], [2.454, 4.843, 22.488], [5.119, 10.089, 23.586], [6.585, 3.094, 22.2], [1.34, 10.092, 22.204], [1.995, 3.292, 16.878], [7.351, 1.349, 20.381], [6.265, 4.838, 24.018], [4.323, 2.01, 11.263], [9.113, 3.097, 22.006], [5.116, 6.59, 23.594], [2.451, 1.343, 22.486], [3.864, 3.099, 22.007], [3.091, 6.635, 19.309], [7.706, 8.341, 22.488], [7.106, 3.097, 19.386], [1.335, 6.591, 22.197], [7.176, 2.004, 17.728], [7.532, 8.345, 20.081], [1.421, 10.399, 18.84], [3.364, 3.12, 19.694], [9.072, 4.849, 23.964], [3.867, 10.089, 22.001], [1.334, 3.092, 22.196], [6.984, 4.733, 17.799], [6.915, 7.18, 17.137], [5.22, 3.62, 19.481], [2.486, 4.922, 20.354], [5.102, 5.295, 16.907], [0.091, 8.407, 16.338], [10.366, 10.091, 23.593], [7.212, 6.453, 19.154], [1.016, 8.339, 24.014], [1.01, 1.343, 24.015], [5.116, 3.092, 23.593], [5.13, 6.622, 18.828], [1.014, 4.839, 24.014], [7.773, 4.911, 20.329], [3.823, 8.342, 23.956], [7.206, 10.206, 19.23], [10.365, 3.092, 23.591], [10.438, 6.613, 17.087], [4.892, 3.854, 15.48], [10.51, 1.4, 18.706], [6.59, 10.09, 22.194], [9.113, 6.594, 22.005], [10.451, 4.763, 19.872], [6.523, 5.794, 14.953], [8.915, 5.99, 15.851], [5.938, 6.578, 11.004], [9.187, 6.586, 18.65], [2.045, 9.76, 16.5], [5.048, 8.159, 14.017], [8.01, 4.671, 12.855], [8.762, 3.488, 16.549], [9.18, 10.373, 18.728], [3.236, 4.908, 17.7], [1.407, 3.563, 14.819], [10.35, 8.618, 19.969], [3.471, 2.232, 17.84], [6.85, 9.804, 17.306], [5.257, 1.479, 16.362], [8.789, 10.044, 15.928]]}, "notes_on_the_results": {"known_limit": "Where our DFT code holds a lanthanide's 4f shell in the core, it uses pslibrary's PAW files with an added f projector. That projector was set by agreement with VASP, so a repeat in VASP isn't wholly independent. "}, "run_times": ["melt and quench of 2 cells with the learned potential PET-MAD, 64 runs (161 atoms): 2,069 to 5,123 s each on 4 vCPUs (AMD EPYC, Intel Xeon).", "r²SCAN relaxation in our DFT code, 127 runs (161 atoms): 134 to 1,292 s each on 16 vCPUs (AMD EPYC, Intel Xeon).", "HSE06 single point in our DFT code, 4 runs (161 atoms): 418 to 782 s each on 16 vCPUs (AMD EPYC, Intel Xeon)."]}